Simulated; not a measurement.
{"formula": "ZrIrPdGa", "space_group": "F-43m", "property": "band gap", "method": {"name": "HSE06, without phonons or spin–orbit coupling", "program": "dft", "known_error": "In our tests HSE06 closed several narrow gaps, of up to 0.3 eV, and an optical one of 0.75 eV. A zero can also be false where the real crystal has a lower symmetry."}, "structure": {"cell": {"a": 6.375}, "sites": [["Zr", "4a", 0, 0, 0], ["Ir", "4c", 0.25, 0.25, 0.25], ["Pd", "4d", 0.75, 0.75, 0.75], ["Ga", "4b", 0.5, 0.5, 0.5]], "relaxed_in": "r²SCAN", "starting_structure": "a calculated one from the Alexandria database"}, "values": {"band_gap_eV": 0.0, "band_gap_with_spin_orbit_eV": null}, "ground_state": {"method": "r²SCAN", "program": "dft", "energy_above_hull_meV_per_atom": 96, "band_gap_eV": 0.0, "band_gap_with_spin_orbit_eV": 0.0, "magnetic_order": "none"}, "notes_on_the_results": {"notes": ["HSE06 with spin–orbit coupling wasn't run, since so plain a metal would have no gap with it either."]}, "run_times": {"this_property": ["HSE06 single point with band energies (4 atoms, 6×6×6 k-mesh, bands at 4 k-points): 12 s on 16 vCPUs (Intel Xeon)."]}}